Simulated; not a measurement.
{"material": "amorphous Sc₂O₃ on InGaSb₂", "family": "amorphous insulators on silicon, germanium and other cubic channels", "design": {"channel": "InGaSb2", "host": "Sc", "guest": null, "share": 0.1, "nitrogen": 0}, "what": "one periodic stack of amorphous Sc₂O₃ and InGaSb₂(001), with two interfaces", "formula": "Ga24In24Sc70O117Sb40", "method": "A stack is periodic, with two abrupt interfaces on InGaSb₂(001), and has no native oxide, interlayer, hydrogen or fixed charge. Both of the channel's faces end in Ga and In. The insulator has just enough extra anions to take the electrons of the faces' cut bonds. The channel is an unstrained, ordered cell of eight atoms, and not a random alloy. The insulator was melted and quenched between the faces by the learned potential PET-MAD, with every mass set to 25 u, under restraints that keep the channel whole, its back bonds free of anions, the anions apart and the film unpolarised. Then r²SCAN relaxed it for up to about eight steps at one k-point, with the channel's inner planes held, and lined up the two sides by the potentials at their atoms. The insulator's edges are medians over 6 cells of the glass alone, which PET-MAD quenched and r²SCAN relaxed. They are from PBE0 with 1/ε∞ of exact exchange, in one snapshot of PET-MAD's zero-point and 300 K vibrations. The channel's edges are HSE06's at r²SCAN's lattice, with the valence edge raised as spin–orbit coupling raises r²SCAN's. The code is our DFT code, but for the channel's lattice and spin–orbit shift and the glass's ε∞, which are VASP's.", "check_against_measurements": {"summary": "This method failed its check, against internal photoemission from one group on 12 channels and photoemission from seven groups on silicon. Between channels, a change in the insulator's conduction edge over the channel's valence edge was 0.68 eV off (root mean square), where 0.5 was allowed and predicting no change gives 0.70. A change of insulator was 0.69 eV off for electrons, against 0.64, and 0.87 for holes, against 0.92. Without silica, both were about twice as far off as predicting no change. Against internal photoemission, the conduction edges of insulators other than silica lay 0.5 eV too low on silicon, on average, and 0.5 eV too high on germanium. Barriers for holes were 0.7 eV too high on average, and Al₂O₃'s and HfO₂'s on silicon 0.9 to 2.3 eV too high. Nine of the alloy channels weren't compared, SiGe among them. The channel's gap, which the barrier for electrons subtracts, is unchecked, as are the density, the permittivity and the bonds.", "properties": {}}, "caveats": ["The potential feels no long-range field, and it sets where the ions near the interface end up, and so the interface's dipole. Melting eight pairs again in r²SCAN moved their mean barriers by up to 0.7 eV, and the standard errors leave that out.", "A stack has a gap if r²SCAN gives it over 0.3 eV at its one k-point. The others are averaged in, and the mean is unsound if they are the majority.", "By our own rule, a cell is partly crystallised if its cations' strongest Bragg peak is over half a perfect crystal's. Glassy ones have 0.15 to 0.4 of it, and some lie between.", "The hybrid's gaps of these glasses can miss those of real films by about 2 eV either way. Silica's is 9.9 eV against a measured 8.9 (Afanas'ev and Stesmans, 2000)."], "caution": "Some of these results are doubtful; see the notes after them.", "this_stack": {"electron_barrier_ev": 2.609, "hole_barrier_ev": 3.048, "r2scan_gap_at_one_k_point_ev": 1.016}, "mean_of_all_stacks": {"electron_barrier_ev": 2.863, "hole_barrier_ev": 2.794, "percent_with_a_gap": 90.0}, "partly_crystallised": false, "strongest_bragg_peak_of_the_cations": 0.267, "mean_atom_of_the_channel_faces": {"bonds_to_insulator_anions": 2.125, "bonds_to_insulator_cations": 0.312, "bonds_along_the_face": 0.0, "share_with_under_four_bonds": 0.062}, "largest_force_left_ev_angstrom": 0.101, "quench_ps": 14.4, "structure_from_learned_potential": {"lattice_angstrom": [[12.697, 0.0, 0.0], [0.0, 12.697, 0.0], [0.0, 0.0, 34.09]], "sites_fractional": [["Ga", 0.0043, 0.9908, 0.454], ["In", 0.2088, 0.1926, 0.4763], ["Ga", 0.9606, 0.4542, 0.4691], ["In", 0.2834, 0.7848, 0.462], ["Ga", 0.4892, 0.9818, 0.4624], ["In", 0.7572, 0.2615, 0.4633], ["Ga", 0.5001, 0.4861, 0.4781], ["In", 0.8047, 0.7962, 0.4692], ["Sb", 0.1107, 0.3572, 0.4246], ["Sb", 0.3845, 0.1358, 0.4234], ["Sb", 0.1215, 0.8626, 0.413], ["Sb", 0.3961, 0.6222, 0.4256], ["Sb", 0.6048, 0.3736, 0.4212], ["Sb", 0.8804, 0.1265, 0.4167], ["Sb", 0.6269, 0.8679, 0.4219], ["Sb", 0.8881, 0.6233, 0.4252], ["Ga", 0.0007, 0.2501, 0.3717], ["In", 0.2566, 0.0062, 0.3743], ["Ga", 0.9962, 0.7415, 0.3719], ["In", 0.2484, 0.4974, 0.3777], ["Ga", 0.4962, 0.2511, 0.3727], ["In", 0.747, 0.9991, 0.3723], ["Ga", 0.5004, 0.7456, 0.3737], ["In", 0.7471, 0.5015, 0.376], ["Sb", 0.1164, 0.125, 0.3259], ["Sb", 0.3836, 0.375, 0.3259], ["Sb", 0.1164, 0.625, 0.3259], ["Sb", 0.3836, 0.875, 0.3259], ["Sb", 0.6164, 0.125, 0.3259], ["Sb", 0.8836, 0.375, 0.3259], ["Sb", 0.6164, 0.625, 0.3259], ["Sb", 0.8836, 0.875, 0.3259], ["Ga", 0.0, 0.0, 0.2794], ["In", 0.25, 0.25, 0.2794], ["Ga", 0.0, 0.5, 0.2794], ["In", 0.25, 0.75, 0.2794], ["Ga", 0.5, 0.0, 0.2794], ["In", 0.75, 0.25, 0.2794], ["Ga", 0.5, 0.5, 0.2794], ["In", 0.75, 0.75, 0.2794], ["Sb", 0.1164, 0.375, 0.2328], ["Sb", 0.3836, 0.125, 0.2328], ["Sb", 0.1164, 0.875, 0.2328], ["Sb", 0.3836, 0.625, 0.2328], ["Sb", 0.6164, 0.375, 0.2328], ["Sb", 0.8836, 0.125, 0.2328], ["Sb", 0.6164, 0.875, 0.2328], ["Sb", 0.8836, 0.625, 0.2328], ["Ga", 0.0, 0.25, 0.1862], ["In", 0.25, 0.0, 0.1862], ["Ga", 0.0, 0.75, 0.1862], ["In", 0.25, 0.5, 0.1862], ["Ga", 0.5, 0.25, 0.1862], ["In", 0.75, 0.0, 0.1862], ["Ga", 0.5, 0.75, 0.1862], ["In", 0.75, 0.5, 0.1862], ["Sb", 0.1164, 0.125, 0.1397], ["Sb", 0.3836, 0.375, 0.1397], ["Sb", 0.1164, 0.625, 0.1397], ["Sb", 0.3836, 0.875, 0.1397], ["Sb", 0.6164, 0.125, 0.1397], ["Sb", 0.8836, 0.375, 0.1397], ["Sb", 0.6164, 0.625, 0.1397], ["Sb", 0.8836, 0.875, 0.1397], ["Ga", 0.0005, 0.0018, 0.089], ["In", 0.246, 0.254, 0.0889], ["Ga", 0.9901, 0.5106, 0.0931], ["In", 0.2464, 0.7546, 0.0899], ["Ga", 0.5022, 0.9998, 0.0904], ["In", 0.7467, 0.2493, 0.0921], ["Ga", 0.4959, 0.4999, 0.0955], ["In", 0.748, 0.7537, 0.0927], ["Sb", 0.1089, 0.3949, 0.0441], ["Sb", 0.3863, 0.1302, 0.0414], ["Sb", 0.1229, 0.8828, 0.034], ["Sb", 0.3713, 0.6077, 0.0499], ["Sb", 0.6098, 0.3795, 0.0476], ["Sb", 0.8905, 0.1456, 0.0413], ["Sb", 0.6285, 0.8857, 0.0426], ["Sb", 0.9017, 0.6542, 0.0481], ["Ga", 0.9639, 0.3181, 0.9945], ["In", 0.2504, 0.032, 0.9854], ["Ga", 0.0845, 0.7427, 0.9738], ["In", 0.2351, 0.5058, 0.9867], ["Ga", 0.4666, 0.2964, 0.9995], ["In", 0.8186, 0.9774, 0.9955], ["Ga", 0.527, 0.7124, 0.0179], ["In", 0.7519, 0.5234, 0.016], ["O", 0.9935, 0.1937, 0.6561], ["Sc", 0.5999, 0.1902, 0.5622], ["O", 0.551, 0.2439, 0.7515], ["Sc", 0.7033, 0.5044, 0.8749], ["O", 0.2621, 0.096, 0.5315], ["Sc", 0.5339, 0.9982, 0.7159], ["O", 0.9199, 0.9102, 0.4876], ["Sc", 0.9303, 0.4356, 0.7329], ["O", 0.2088, 0.6647, 0.9604], ["O", 0.5973, 0.4708, 0.519], ["Sc", 0.1005, 0.3848, 0.8865], ["Sc", 0.1363, 0.869, 0.6947], ["O", 0.2863, 0.9129, 0.9432], ["Sc", 0.138, 0.7765, 0.7918], ["Sc", 0.5971, 0.7568, 0.8632], ["O", 0.0291, 0.8041, 0.7441], ["Sc", 0.9758, 0.7581, 0.6396], ["Sc", 0.9361, 0.4954, 0.9378], ["Sc", 0.3313, 0.7605, 0.9366], ["O", 0.85, 0.7438, 0.6766], ["O", 0.9267, 0.62, 0.6156], ["Sc", 0.3624, 0.4432, 0.6392], ["O", 0.6294, 0.3422, 0.5828], ["Sc", 0.1198, 0.4722, 0.6494], ["O", 0.2078, 0.0096, 0.6639], ["O", 0.4308, 0.6417, 0.7473], ["O", 0.6349, 0.6513, 0.7623], ["O", 0.3548, 0.9314, 0.4687], ["Sc", 0.3677, 0.7849, 0.745], ["O", 0.2374, 0.7656, 0.8827], ["O", 0.7407, 0.3622, 0.7704], ["O", 0.0373, 0.9085, 0.6467], ["Sc", 0.3335, 0.3858, 0.83], ["Sc", 0.4275, 0.1678, 0.6476], ["O", 0.0691, 0.4329, 0.5952], ["O", 0.6028, 0.8578, 0.5962], ["Sc", 0.3467, 0.9534, 0.5313], ["O", 0.4691, 0.3202, 0.653], ["Sc", 0.1984, 0.9226, 0.8937], ["Sc", 0.0056, 0.5615, 0.5636], ["Sc", 0.646, 0.9205, 0.546], ["O", 0.8555, 0.7094, 0.7976], ["Sc", 0.0706, 0.69, 0.8914], ["Sc", 0.4626, 0.3408, 0.7138], ["O", 0.8091, 0.9763, 0.6579], ["Sc", 0.5973, 0.3319, 0.8022], ["O", 0.3888, 0.042, 0.7597], ["O", 0.7011, 0.0584, 0.5564], ["Sc", 0.2761, 0.711, 0.6481], ["O", 0.4931, 0.7641, 0.8144], ["O", 0.2141, 0.6673, 0.7567], ["O", 0.9284, 0.0249, 0.5686], ["O", 0.9999, 0.3204, 0.9396], ["Sc", 0.756, 0.4071, 0.542], ["Sc", 0.0214, 0.3299, 0.5515], ["Sc", 0.1113, 0.246, 0.8078], ["O", 0.6368, 0.3637, 0.8595], ["O", 0.2042, 0.3422, 0.6602], ["O", 0.8377, 0.3919, 0.4865], ["O", 0.0593, 0.3211, 0.752], ["Sc", 0.9344, 0.8776, 0.5478], ["O", 0.6768, 0.7286, 0.9132], ["O", 0.9515, 0.0675, 0.9532], ["O", 0.989, 0.7229, 0.5496], ["O", 0.074, 0.6917, 0.8331], ["Sc", 0.7301, 0.5246, 0.779], ["Sc", 0.5197, 0.3576, 0.9007], ["O", 0.2057, 0.1643, 0.9468], ["Sc", 0.157, 0.1804, 0.6475], ["Sc", 0.7014, 0.2766, 0.722], ["O", 0.7125, 0.6795, 0.6136], ["Sc", 0.6892, 0.0927, 0.6476], ["O", 0.6335, 0.6288, 0.9922], ["Sc", 0.3112, 0.2288, 0.5621], ["O", 0.626, 0.6103, 0.6731], ["O", 0.154, 0.1745, 0.708], ["O", 0.9812, 0.1925, 0.53], ["O", 0.7226, 0.2428, 0.5233], ["O", 0.5725, 0.4971, 0.9172], ["O", 0.8382, 0.5438, 0.5483], ["O", 0.9853, 0.6475, 0.9502], ["Sc", 0.8515, 0.292, 0.6416], ["Sc", 0.8301, 0.714, 0.9287], ["Sc", 0.9481, 0.0438, 0.6296], ["O", 0.1799, 0.9652, 0.7427], ["Sc", 0.1561, 0.755, 0.5533], ["O", 0.2871, 0.8108, 0.6952], ["Sc", 0.8395, 0.1599, 0.5568], ["Sc", 0.2822, 0.0626, 0.7118], ["Sc", 0.2071, 0.3255, 0.7212], ["O", 0.5547, 0.1197, 0.6157], ["Sc", 0.5571, 0.6527, 0.6243], ["O", 0.8124, 0.5627, 0.7268], ["O", 0.6969, 0.2518, 0.6611], ["O", 0.291, 0.8322, 0.7937], ["O", 0.1942, 0.7874, 0.6086], ["O", 0.8042, 0.5515, 0.9196], ["O", 0.9936, 0.5561, 0.7676], ["Sc", 0.9923, 0.0423, 0.8408], ["O", 0.868, 0.2946, 0.7077], ["O", 0.9962, 0.4987, 0.6868], ["O", 0.4534, 0.2783, 0.8206], ["O", 0.6151, 0.6079, 0.8452], ["O", 0.36, 0.2115, 0.7082], ["O", 0.1109, 0.9369, 0.8178], ["O", 0.6879, 0.8443, 0.8283], ["Sc", 0.9555, 0.9367, 0.9216], ["O", 0.8679, 0.4261, 0.9859], ["O", 0.3681, 0.3631, 0.8876], ["O", 0.3001, 0.1811, 0.6168], ["Sc", 0.3933, 0.1993, 0.7748], ["O", 0.384, 0.4659, 0.5113], ["O", 0.103, 0.7095, 0.6756], ["O", 0.3515, 0.9466, 0.5915], ["Sc", 0.8179, 0.6859, 0.5709], ["O", 0.8826, 0.9664, 0.8723], ["O", 0.1057, 0.0922, 0.6009], ["Sc", 0.735, 0.8389, 0.639], ["O", 0.5112, 0.9708, 0.5178], ["O", 0.1888, 0.4874, 0.7172], ["O", 0.765, 0.8081, 0.5296], ["O", 0.8605, 0.8302, 0.6007], ["O", 0.0777, 0.8277, 0.9266], ["O", 0.1765, 0.3766, 0.835], ["O", 0.02, 0.521, 0.8837], ["O", 0.4517, 0.72, 0.9702], ["O", 0.4542, 0.748, 0.8936], ["O", 0.6092, 0.9329, 0.6668], ["Sc", 0.6277, 0.8024, 0.7744], ["O", 0.0193, 0.1261, 0.7878], ["O", 0.6817, 0.09, 0.7136], ["O", 0.4231, 0.0233, 0.676], ["O", 0.0523, 0.2253, 0.8662], ["Sc", 0.26, 0.9974, 0.8004], ["Sc", 0.3124, 0.532, 0.7517], ["Sc", 0.8642, 0.7267, 0.74], ["Sc", 0.4998, 0.6035, 0.8037], ["Sc", 0.2417, 0.461, 0.5397], ["O", 0.8714, 0.3199, 0.5768], ["Sc", 0.0793, 0.0711, 0.5422], ["O", 0.2536, 0.5574, 0.6393], ["O", 0.2784, 0.806, 0.5227], ["O", 0.477, 0.2657, 0.9463], ["O", 0.3317, 0.3955, 0.5824], ["Sc", 0.945, 0.596, 0.8226], ["O", 0.1678, 0.5965, 0.551], ["O", 0.1957, 0.4167, 0.9325], ["Sc", 0.6238, 0.3906, 0.6418], ["O", 0.9037, 0.9481, 0.798], ["O", 0.5637, 0.4714, 0.7781], ["O", 0.1014, 0.067, 0.4818], ["O", 0.6099, 0.4055, 0.7033], ["O", 0.9102, 0.742, 0.88], ["O", 0.811, 0.5109, 0.8295], ["Sc", 0.4746, 0.9063, 0.6295], ["O", 0.8517, 0.8562, 0.9577], ["Sc", 0.1899, 0.9512, 0.6098], ["O", 0.8189, 0.1478, 0.6166], ["Sc", 0.7998, 0.5862, 0.6607], ["Sc", 0.7984, 0.9829, 0.7168], ["O", 0.5032, 0.506, 0.6119], ["O", 0.9432, 0.0406, 0.7181], ["O", 0.4348, 0.7485, 0.6362], ["O", 0.3159, 0.9562, 0.8548], ["O", 0.4615, 0.2501, 0.5463], ["Sc", 0.5536, 0.558, 0.7194], ["O", 0.0989, 0.9126, 0.5541], ["O", 0.3291, 0.36, 0.7608], ["O", 0.0316, 0.4578, 0.5167], ["Sc", 0.4902, 0.4108, 0.5588], ["Sc", 0.0539, 0.1635, 0.9245], ["O", 0.3608, 0.5319, 0.8118], ["Sc", 0.3622, 0.8065, 0.8473], ["O", 0.756, 0.8464, 0.7407], ["O", 0.4094, 0.4857, 0.6995], ["Sc", 0.8435, 0.8434, 0.8347], ["Sc", 0.5654, 0.6418, 0.9393], ["O", 0.1899, 0.3026, 0.5314], ["O", 0.0783, 0.0248, 0.8926], ["O", 0.7759, 0.4401, 0.642], ["Sc", 0.9946, 0.1934, 0.7201], ["O", 0.512, 0.8614, 0.7404], ["Sc", 0.0934, 0.6106, 0.7243], ["Sc", 0.305, 0.2998, 0.938], ["O", 0.3433, 0.3727, 0.9884], ["O", 0.2463, 0.1644, 0.7987], ["Sc", 0.0231, 0.9752, 0.7634]]}, "structure_after_r2scan": {"lattice_angstrom": [[12.697, 0.0, 0.0], [0.0, 12.697, 0.0], [0.0, 0.0, 34.09]], "sites_fractional": [["Ga", 0.0089, 0.9922, 0.4543], ["In", 0.2131, 0.1939, 0.476], ["Ga", 0.966, 0.4561, 0.4688], ["In", 0.2897, 0.7863, 0.4622], ["Ga", 0.4959, 0.9825, 0.4623], ["In", 0.7628, 0.2634, 0.4635], ["Ga", 0.5065, 0.4851, 0.4785], ["In", 0.81, 0.7981, 0.4696], ["Sb", 0.1125, 0.3553, 0.4243], ["Sb", 0.3891, 0.137, 0.4242], ["Sb", 0.1252, 0.8621, 0.4138], ["Sb", 0.4007, 0.6226, 0.4261], ["Sb", 0.6077, 0.3717, 0.4214], ["Sb", 0.8841, 0.127, 0.4172], ["Sb", 0.6316, 0.8666, 0.4222], ["Sb", 0.8922, 0.6255, 0.4258], ["Ga", 0.0016, 0.2506, 0.3712], ["In", 0.2587, 0.0076, 0.3747], ["Ga", 0.9982, 0.743, 0.3719], ["In", 0.2498, 0.4978, 0.3785], ["Ga", 0.4976, 0.2516, 0.3723], ["In", 0.7484, 0.0006, 0.3726], ["Ga", 0.5022, 0.7465, 0.3737], ["In", 0.7488, 0.5037, 0.3767], ["Sb", 0.1164, 0.125, 0.3259], ["Sb", 0.3836, 0.375, 0.3259], ["Sb", 0.1164, 0.625, 0.3259], ["Sb", 0.3836, 0.875, 0.3259], ["Sb", 0.6164, 0.125, 0.3259], ["Sb", 0.8836, 0.375, 0.3259], ["Sb", 0.6164, 0.625, 0.3259], ["Sb", 0.8836, 0.875, 0.3259], ["Ga", 0.0, 0.0, 0.2794], ["In", 0.25, 0.25, 0.2794], ["Ga", 0.0, 0.5, 0.2794], ["In", 0.25, 0.75, 0.2794], ["Ga", 0.5, 0.0, 0.2794], ["In", 0.75, 0.25, 0.2794], ["Ga", 0.5, 0.5, 0.2794], ["In", 0.75, 0.75, 0.2794], ["Sb", 0.1164, 0.375, 0.2328], ["Sb", 0.3836, 0.125, 0.2328], ["Sb", 0.1164, 0.875, 0.2328], ["Sb", 0.3836, 0.625, 0.2328], ["Sb", 0.6164, 0.375, 0.2328], ["Sb", 0.8836, 0.125, 0.2328], ["Sb", 0.6164, 0.875, 0.2328], ["Sb", 0.8836, 0.625, 0.2328], ["Ga", 0.0, 0.25, 0.1862], ["In", 0.25, 0.0, 0.1862], ["Ga", 0.0, 0.75, 0.1862], ["In", 0.25, 0.5, 0.1862], ["Ga", 0.5, 0.25, 0.1862], ["In", 0.75, 0.0, 0.1862], ["Ga", 0.5, 0.75, 0.1862], ["In", 0.75, 0.5, 0.1862], ["Sb", 0.1164, 0.125, 0.1397], ["Sb", 0.3836, 0.375, 0.1397], ["Sb", 0.1164, 0.625, 0.1397], ["Sb", 0.3836, 0.875, 0.1397], ["Sb", 0.6164, 0.125, 0.1397], ["Sb", 0.8836, 0.375, 0.1397], ["Sb", 0.6164, 0.625, 0.1397], ["Sb", 0.8836, 0.875, 0.1397], ["Ga", 0.9995, 0.0027, 0.0875], ["In", 0.2458, 0.2535, 0.0889], ["Ga", 0.993, 0.508, 0.0924], ["In", 0.2459, 0.7563, 0.0902], ["Ga", 0.4991, 0.0033, 0.0919], ["In", 0.755, 0.24, 0.0906], ["Ga", 0.4991, 0.4966, 0.0956], ["In", 0.752, 0.7493, 0.0935], ["Sb", 0.1112, 0.3928, 0.0424], ["Sb", 0.3914, 0.1342, 0.0419], ["Sb", 0.1285, 0.8853, 0.0336], ["Sb", 0.3678, 0.603, 0.0508], ["Sb", 0.6178, 0.3788, 0.0485], ["Sb", 0.8901, 0.1354, 0.0351], ["Sb", 0.6159, 0.8732, 0.0453], ["Sb", 0.9058, 0.6534, 0.0472], ["Ga", 0.967, 0.3173, 0.9912], ["In", 0.2604, 0.0347, 0.9852], ["Ga", 0.0904, 0.7483, 0.9732], ["In", 0.2415, 0.506, 0.9858], ["Ga", 0.475, 0.2993, 0.0007], ["In", 0.794, 0.9497, 0.0028], ["Ga", 0.525, 0.6991, 0.0171], ["In", 0.757, 0.521, 0.0148], ["O", 0.0041, 0.1966, 0.6562], ["Sc", 0.6087, 0.1899, 0.5623], ["O", 0.5607, 0.2426, 0.7513], ["Sc", 0.7136, 0.5072, 0.8743], ["O", 0.2691, 0.0953, 0.5319], ["Sc", 0.5467, 0.9984, 0.7154], ["O", 0.9246, 0.9119, 0.4881], ["Sc", 0.9453, 0.4394, 0.7311], ["O", 0.2123, 0.6669, 0.9591], ["O", 0.6056, 0.4696, 0.5189], ["Sc", 0.1111, 0.3915, 0.8862], ["Sc", 0.1462, 0.8726, 0.6947], ["O", 0.2937, 0.914, 0.9434], ["Sc", 0.1484, 0.7796, 0.7909], ["Sc", 0.605, 0.7657, 0.8642], ["O", 0.0394, 0.8095, 0.7439], ["Sc", 0.986, 0.7583, 0.6397], ["Sc", 0.945, 0.5024, 0.9372], ["Sc", 0.338, 0.7611, 0.936], ["O", 0.8619, 0.742, 0.6768], ["O", 0.9376, 0.6209, 0.615], ["Sc", 0.3745, 0.4442, 0.6394], ["O", 0.6387, 0.3415, 0.5829], ["Sc", 0.1323, 0.4737, 0.6477], ["O", 0.2179, 0.0111, 0.6639], ["O", 0.4439, 0.6432, 0.7476], ["O", 0.6481, 0.6488, 0.764], ["O", 0.3618, 0.9316, 0.4688], ["Sc", 0.3814, 0.7872, 0.7455], ["O", 0.2457, 0.7681, 0.8826], ["O", 0.7498, 0.3541, 0.7716], ["O", 0.0474, 0.9095, 0.6465], ["Sc", 0.3481, 0.3874, 0.8307], ["Sc", 0.4373, 0.1683, 0.6475], ["O", 0.0825, 0.4329, 0.5937], ["O", 0.6128, 0.8578, 0.5964], ["Sc", 0.3555, 0.9539, 0.5311], ["O", 0.4803, 0.3207, 0.6535], ["Sc", 0.2071, 0.9259, 0.8935], ["Sc", 0.0141, 0.5625, 0.5628], ["Sc", 0.6542, 0.9207, 0.5458], ["O", 0.8656, 0.7237, 0.7971], ["Sc", 0.0822, 0.6939, 0.8908], ["Sc", 0.474, 0.3407, 0.714], ["O", 0.8206, 0.9758, 0.6578], ["Sc", 0.6081, 0.3282, 0.8026], ["O", 0.3974, 0.0425, 0.7598], ["O", 0.7106, 0.0576, 0.5576], ["Sc", 0.2868, 0.7134, 0.6488], ["O", 0.5036, 0.7659, 0.8145], ["O", 0.2268, 0.6693, 0.7568], ["O", 0.9382, 0.0251, 0.5691], ["O", 0.0119, 0.3297, 0.9375], ["Sc", 0.7644, 0.4073, 0.5422], ["Sc", 0.0303, 0.3306, 0.5505], ["Sc", 0.1226, 0.2515, 0.8075], ["O", 0.6497, 0.3653, 0.8592], ["O", 0.2154, 0.3442, 0.6601], ["O", 0.8454, 0.3913, 0.487], ["O", 0.0701, 0.3271, 0.7517], ["Sc", 0.9431, 0.8781, 0.5479], ["O", 0.6857, 0.7384, 0.9143], ["O", 0.9804, 0.0872, 0.9542], ["O", 0.997, 0.7233, 0.5493], ["O", 0.0872, 0.6944, 0.8325], ["Sc", 0.741, 0.5155, 0.7764], ["Sc", 0.5375, 0.3564, 0.9021], ["O", 0.2259, 0.1687, 0.9464], ["Sc", 0.1669, 0.1822, 0.6476], ["Sc", 0.712, 0.2739, 0.7219], ["O", 0.7223, 0.6796, 0.6139], ["Sc", 0.7006, 0.0929, 0.6472], ["O", 0.6385, 0.6277, 0.9923], ["Sc", 0.32, 0.2287, 0.5617], ["O", 0.6354, 0.6112, 0.6733], ["O", 0.1645, 0.1775, 0.7081], ["O", 0.9904, 0.192, 0.5301], ["O", 0.7311, 0.2418, 0.5234], ["O", 0.59, 0.4949, 0.9188], ["O", 0.8463, 0.5437, 0.5484], ["O", 0.9903, 0.6548, 0.9497], ["Sc", 0.8623, 0.293, 0.6413], ["Sc", 0.8404, 0.7209, 0.9264], ["Sc", 0.959, 0.0445, 0.6296], ["O", 0.1891, 0.969, 0.7429], ["Sc", 0.1655, 0.7556, 0.5535], ["O", 0.2978, 0.8135, 0.6962], ["Sc", 0.8489, 0.1597, 0.5568], ["Sc", 0.2929, 0.0636, 0.7116], ["Sc", 0.2191, 0.3283, 0.721], ["O", 0.5651, 0.1206, 0.6162], ["Sc", 0.5665, 0.6537, 0.6243], ["O", 0.8204, 0.5573, 0.7249], ["O", 0.7078, 0.2521, 0.661], ["O", 0.3009, 0.8356, 0.7933], ["O", 0.2062, 0.7891, 0.6088], ["O", 0.8137, 0.5589, 0.9181], ["O", 0.9967, 0.5741, 0.7651], ["Sc", 0.0039, 0.0491, 0.8413], ["O", 0.8793, 0.2994, 0.7075], ["O", 0.0119, 0.5012, 0.6858], ["O", 0.4642, 0.2762, 0.8206], ["O", 0.6182, 0.6134, 0.8498], ["O", 0.3702, 0.2124, 0.7079], ["O", 0.1192, 0.9403, 0.8176], ["O", 0.6973, 0.8507, 0.8286], ["Sc", 0.9673, 0.9544, 0.9259], ["O", 0.8722, 0.4269, 0.9835], ["O", 0.3878, 0.3675, 0.8879], ["O", 0.31, 0.182, 0.6167], ["Sc", 0.4033, 0.2001, 0.7747], ["O", 0.3921, 0.4654, 0.5124], ["O", 0.1149, 0.7127, 0.6757], ["O", 0.3621, 0.9475, 0.5915], ["Sc", 0.827, 0.6863, 0.5707], ["O", 0.8976, 0.9705, 0.8745], ["O", 0.1156, 0.0932, 0.6011], ["Sc", 0.745, 0.8391, 0.639], ["O", 0.5196, 0.9723, 0.5178], ["O", 0.2019, 0.489, 0.7181], ["O", 0.7726, 0.8079, 0.5301], ["O", 0.8704, 0.8294, 0.6009], ["O", 0.0821, 0.8343, 0.926], ["O", 0.1918, 0.3792, 0.8357], ["O", 0.0317, 0.5279, 0.8844], ["O", 0.4543, 0.7064, 0.9689], ["O", 0.4621, 0.7587, 0.8938], ["O", 0.6206, 0.9345, 0.6666], ["Sc", 0.6432, 0.802, 0.7745], ["O", 0.0319, 0.131, 0.7872], ["O", 0.6936, 0.0909, 0.7134], ["O", 0.4338, 0.0237, 0.6759], ["O", 0.0627, 0.2307, 0.8642], ["Sc", 0.2695, 0.0005, 0.8], ["Sc", 0.3253, 0.5342, 0.7524], ["Sc", 0.8799, 0.7239, 0.7396], ["Sc", 0.5145, 0.605, 0.8046], ["Sc", 0.2496, 0.4608, 0.5409], ["O", 0.8808, 0.3199, 0.5768], ["Sc", 0.0889, 0.0703, 0.5422], ["O", 0.2663, 0.5592, 0.6396], ["O", 0.2881, 0.8058, 0.5231], ["O", 0.4895, 0.2666, 0.9478], ["O", 0.3413, 0.3949, 0.583], ["Sc", 0.9486, 0.6118, 0.8232], ["O", 0.1764, 0.5972, 0.5515], ["O", 0.2102, 0.4192, 0.9312], ["Sc", 0.6342, 0.3898, 0.6419], ["O", 0.9108, 0.9594, 0.7986], ["O", 0.5762, 0.4697, 0.7791], ["O", 0.1091, 0.0657, 0.4817], ["O", 0.6221, 0.4057, 0.7039], ["O", 0.9183, 0.7367, 0.876], ["O", 0.8184, 0.5187, 0.8275], ["Sc", 0.4845, 0.9075, 0.6293], ["O", 0.8606, 0.8641, 0.9579], ["Sc", 0.2005, 0.9525, 0.6095], ["O", 0.83, 0.1483, 0.6169], ["Sc", 0.8067, 0.5869, 0.6603], ["Sc", 0.8104, 0.9831, 0.7169], ["O", 0.5137, 0.5062, 0.6121], ["O", 0.9542, 0.044, 0.7179], ["O", 0.4453, 0.7501, 0.6368], ["O", 0.3246, 0.9587, 0.8546], ["O", 0.4706, 0.2495, 0.5466], ["Sc", 0.5647, 0.5581, 0.7198], ["O", 0.1078, 0.9123, 0.5547], ["O", 0.3415, 0.3603, 0.7609], ["O", 0.0386, 0.4592, 0.516], ["Sc", 0.499, 0.4103, 0.559], ["Sc", 0.0755, 0.1727, 0.9232], ["O", 0.3752, 0.5332, 0.812], ["Sc", 0.3712, 0.8097, 0.847], ["O", 0.7688, 0.846, 0.7398], ["O", 0.4213, 0.4863, 0.7003], ["Sc", 0.853, 0.8531, 0.8352], ["Sc", 0.5764, 0.6419, 0.9383], ["O", 0.1985, 0.3031, 0.5309], ["O", 0.0925, 0.0325, 0.8922], ["O", 0.7857, 0.4407, 0.6415], ["Sc", 0.0056, 0.1965, 0.7203], ["O", 0.5262, 0.8628, 0.7409], ["Sc", 0.1078, 0.6137, 0.7236], ["Sc", 0.3219, 0.3034, 0.9376], ["O", 0.355, 0.3778, 0.9884], ["O", 0.2563, 0.167, 0.7987], ["Sc", 0.0323, 0.9794, 0.7638]]}, "definitions": "The barrier for holes is the channel's valence edge less the insulator's, and that for electrons is the insulator's conduction edge less the channel's. By our own rule, the glass's valence edge passes over one filled level for every 20 anions, which in oxides usually puts it 0.2 to 0.7 eV under the highest, and with nitrogen can put it further. Its conduction edge passes over up to as many empty levels that are spread over fewer than ten atoms.", "notes_on_the_results": {"caveats": ["The channel has next to no gap in this calculation, and any that the real one has would lower the barrier for electrons."]}, "run_times": ["r²SCAN and HSE06 on the channel's crystal in our DFT code (8 atoms): 296 s on 16 vCPUs (Intel Xeon).", "melt, quench and vibrations of the glass with PET-MAD, 6 runs (105 atoms): 959 to 2,937 s each on 4 vCPUs (AMD EPYC, Intel Xeon).", "r²SCAN relaxation of the glass in our DFT code, 6 runs (105 atoms): 75 to 466 s each on 16 vCPUs (AMD EPYC, Intel Xeon).", "levels of the glass in our DFT code, once with HSE06 and twice with dielectric-dependent PBE0, 6 runs (105 atoms): 253 to 497 s each on 16 vCPUs (AMD EPYC).", "melt and quench of the insulator on the channel with PET-MAD, 10 runs (275 atoms): 616 to 1,248 s each on 16 vCPUs (AMD EPYC, Intel Xeon).", "r²SCAN relaxation of the stack in our DFT code, 10 runs (275 atoms): 329 to 1,040 s each on 16 vCPUs (AMD EPYC, Intel Xeon)."]}